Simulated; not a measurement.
{"formula": "K3PaTi2Te6", "space_group": "C2/m", "property": "electric field gradients and quadrupole couplings", "method": {"name": "r²SCAN+rVV10", "program": "dft", "known_error": "In our tests on 74 crystals, none a known magnet or with a U, 83 quadrupole couplings lay typically 10% from the measured ones, but small ones can be far off, and in four salts with nearly degenerate d orbitals Fe's Mössbauer splittings were mostly 1.6 to 3 times too large."}, "notes": ["The gradients are for atoms at rest. Vzz is the tensor's principal value of largest size. A coupling is the size of eQVzz/h, for the isotope's tabulated quadrupole moment Q (Stone, IAEA, INDC(NDS)-0833, 2021). A site's number counts its element's sites in the structure's order.", "Spin–orbit coupling is left out, which can move the gradients at and beside Pa and Te. In our tests it moved some heavy elements' by next to nothing, and Bi's in Bi₂Se₃ by over half.", "The gradients are those of the magnetic state, whose order, uneven filling of the orbitals or slight distortion can give a site a gradient or an asymmetry that the structure's symmetry forbids. Where it makes a site's atoms differ, the largest is given. An NQR line leaves out the hyperfine field of that order, which would split it.", "The remaining notes are on the crystal's structure and ground state.", "Few compounds of Pa have been made, so a missing competing phase is likelier than usual.", "A partly filled 5f shell has several states in r²SCAN, and a calculation can end in one that is up to 0.1 eV per atom above the lowest, with another gap and another ranking of the magnetic orders. In our tests, r²SCAN's volumes for metals with moments on uranium, plutonium or americium ran from 6% too small to 15% too large.", "The ground state's moments on protactinium are the spins alone, without the orbital moments that spin–orbit coupling brings. The real moments on protactinium, and their order, may be quite different, and in many such metals they vanish.", "DFT can miss strong correlation in the 5f bands of protactinium, so the real states at the Fermi level may be quite different.", "The ground state's two gaps alone don't show whether spin–orbit coupling has inverted the bands.", "r²SCAN+rVV10 can give a metal moments that are too large, or that the real one lacks, and can choose the wrong order."], "caution": "The crystal's structure or ground state is in some doubt; see the notes after the results.", "values": {"sites": {"K1": {"Vzz_1e21_V_per_m2": -1.45, "asymmetry": 0.2, "isotope": "39K", "quadrupole_coupling_size_MHz": 2.12, "highest_NQR_line_MHz": 1.07}, "K2": {"Vzz_1e21_V_per_m2": -1.37, "asymmetry": 0.13, "isotope": "39K", "quadrupole_coupling_size_MHz": 1.99, "highest_NQR_line_MHz": 0.999}, "Pa": {"Vzz_1e21_V_per_m2": null}, "Ti": {"Vzz_1e21_V_per_m2": -3.11, "asymmetry": 0.51, "Vzz_axis": "at 78° to its shortest bond (to Te)", "isotope": "49Ti", "quadrupole_coupling_size_MHz": 18.6, "highest_NQR_line_MHz": 3.87}, "Te1": {"Vzz_1e21_V_per_m2": -5.92, "asymmetry": 0.25}, "Te2": {"Vzz_1e21_V_per_m2": -6.91, "asymmetry": 0.2}}}, "structure": {"cell": {"a": 7.39, "b": 12.805, "c": 8.499, "beta": 107.06}, "sites": [["K", "2a", 0, 0, 0], ["K", "4g", 0, 0.336, 0], ["Pa", "2d", 0, 0.5, 0.5], ["Ti", "4h", 0, 0.1591, 0.5], ["Te", "4i", 0.2207, 0, 0.7059], ["Te", "8j", 0.2399, 0.3245, 0.6991]], "relaxed_in": "r²SCAN+rVV10", "starting_structure": "a calculated one from the Alexandria database"}, "ground_state": {"method": "r²SCAN+rVV10", "program": "dft", "energy_above_hull_meV_per_atom": 28, "magnetic_order": "ferromagnetic", "kind_of_order_is_decided_in_this_method": false}, "notes_on_the_results": {"notes": ["In 10²¹ V/m², Vzz comes out as +4.78 (asymmetry 0.06) at Pa. That isn't given as a value, since the f shell may be partly filled, and this calculation can't be relied on for which of its orbitals are filled.", "At K1, K2, Te1 and Te2, a coarser mesh of k-points may change the gradient by up to a quarter, or by 0.04 × 10²¹ V/m² where it is small.", "The remaining notes are on the crystal's structure and ground state.", "The magnetic order is undecided, since the lowest states are too close to rank with confidence."]}, "run_times": {"this_property": ["r²SCAN+rVV10 single point with electric field gradients, 2 runs (12 atoms, spin-polarised): 1.7 min (240 k-points) and 3.5 min (567 k-points) on 16 vCPUs (Intel Xeon)."]}}